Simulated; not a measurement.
{"formula": "Sr2Cu3O5", "space_group": "Cmmm", "property": "surface energy and band edges", "of": {"face": "(1 0 0)", "termination": "Sr2Cu3O5, with Sr2Cu3O5 at 1.96 Å beneath it as cut"}, "method": {"name": "r²SCAN on a slab", "program": "dft", "known_error": "Magnets with a gap are untested, and on ten faces of other crystals ionisation energies were on average 0.8 eV too low in r²SCAN and 0.4 eV off in HSE06, and up to 1.7 and 1.1 too low."}, "notes": ["The slab was started in the crystal's magnetic order, and no other was tried at the face.", "The band edges are the crystal's own, and leave out the face's states in the gap.", "The moments are sizes, for each element's outermost atoms, however deep those lie. Each is within a sphere whose radius is about 0.4 of its atom's shortest bond, so a change in that bond at the face changes the value by that alone.", "The cut breaks 11.9 Sr–O (2.62 Å) and 8.9 Cu–O (1.96 Å) bonds per nm², for the two new faces together.", "The slab's atoms weren't shaken in DFT, so any distortion that orders the orbitals at the face may have been missed. In our tests with a U on six faces whose ions have a choice of orbitals, shaking lowered two surface energies, by 12 and 23%.", "The slab is bare and stoichiometric. A learned potential (PET-OMat) chose its cut and starting positions, from which r²SCAN relaxed it, with its middle held. A reconstruction may have been missed.", "The remaining notes are on the crystal's structure and ground state.", "r²SCAN can choose the wrong magnetic order, or give one to a crystal that really has none."], "caution": "The crystal's structure or ground state is in some doubt; see the notes after the results.", "structure": {"cell": {"a": 3.916, "b": 19.347, "c": 3.473}, "sites": [["Sr", "4i", 0, 0.1017, 0], ["Cu", "2c", 0.5, 0, 0.5], ["Cu", "4j", 0, 0.3009, 0.5], ["O", "2d", 0, 0, 0.5], ["O", "4j", 0, 0.203, 0.5], ["O", "4j", 0, 0.3998, 0.5]], "relaxed_in": "r²SCAN", "starting_structure": "a calculated one from the Materials Project", "slab": {"atoms": 180, "thickness_A": 17.6, "surface_cell": {"a": 6.95, "b": 19.66, "gamma": 79.8}}}, "values": {"surface_energy_J_per_m2": 1.1, "ionisation_energy_eV": 4.41, "electron_affinity_eV": 3.81, "gap_at_face_eV": 0.47, "empty_surface_states_below_conduction_bottom_eV": 0.13, "tensile_surface_stress_averaged_over_directions_N_per_m": 2.3, "outer_atoms_move_out_from_slab_middle_A": {"O": -0.01, "Cu": -0.08, "Sr": -0.06}, "moment_within_spheres_of_topmost_atoms_μB": {"Cu": 0.44}, "their_moment_within_spheres_in_the_crystal_μB": {"Cu": 0.49}}, "ground_state": {"method": "r²SCAN", "program": "dft", "energy_above_hull_meV_per_atom": 7, "magnetic_order": "antiferromagnetic"}, "notes_on_the_results": {"notes": ["HSE06 wasn't run on this slab, and so gives no band edges, but it gives the crystal a gap of 2.62 eV.", "The remaining notes are on the crystal's structure and ground state.", "Learned potentials relaxed some other structures of this formula and put them higher, and DFT didn't calculate them, so one may still be lower.", "Without a U, the gap in r²SCAN of a compound with moments on an open d shell can be several times too narrow."]}, "run_times": {"this_property": ["The learned potential PET-OMat, first guess at the structure, which DFT may not use (20 atoms): 11 s on 4 vCPUs (Intel Xeon).", "The learned potential PET-OMat, screening and relaxations of candidate slabs, 7 runs: from 5 s (at most 96 atoms) to 3.4 min (at most 96 atoms, 10 faces) on 16 vCPUs, summing to 8.4 min.", "r²SCAN relaxation in a fixed cell, with its SCF unconverged, 2 runs (160 atoms, 5 k-points, spin-polarised, cell with vacuum): 31 to 40 min each on 32 vCPUs (AMD EPYC).", "r²SCAN relaxation in a fixed cell, out of memory (160 atoms, 5 k-points, spin-polarised, cell with vacuum): 6 s on 32 vCPUs (AMD EPYC).", "r²SCAN relaxation in a fixed cell, 3 runs (spin-polarised, cell with vacuum): from 8.5 min (60 atoms, 25 k-points, 2 steps) to 71 min (120 atoms, 8 k-points, 7 steps) on 16 vCPUs, summing to 90 min.", "r²SCAN relaxation in a fixed cell (180 atoms, 8 k-points, spin-polarised, cell with vacuum, 7 steps): 73 min on 32 vCPUs (AMD EPYC).", "r²SCAN single point, 9 runs (spin-polarised): from 16 s (20 atoms, 144 k-points) to 70 min (120 atoms, 10 k-points, cell with vacuum) on 16 vCPUs, summing to 1.8 h.", "r²SCAN single point (180 atoms, 10 k-points, spin-polarised, cell with vacuum): 15 min on 32 vCPUs (AMD EPYC).", "r²SCAN single point with band energies (180 atoms, 10 k-points, bands at 9 k-points, spin-polarised, cell with vacuum): 47 min on 32 vCPUs (AMD EPYC).", "r²SCAN single point with band energies, 2 runs (spin-polarised): 52 s (20 atoms, 75 k-points, bands at 1 k-point) and 7.8 min (60 atoms, 36 k-points, bands at 24 k-points, cell with vacuum) on 16 vCPUs (AMD EPYC).", "r²SCAN single point with band energies (20 atoms, 30 k-points, bands at 1 k-point, spin-polarised): 20 s on 4 vCPUs (AMD EPYC).", "HSE06 single point with band energies (20 atoms, 30 k-points, bands at 6 k-points, spin-polarised): 6.2 min on 16 vCPUs (Intel Xeon).", "HSE06 single point (40 atoms, 16 k-points, spin-polarised, cell with vacuum): 83 min on 16 vCPUs (AMD EPYC).", "Together these used 192 vCPU-hours.", "These runs were for 3 cuts of its faces together."]}}